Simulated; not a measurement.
{"material": "amorphous B₀.₆Si₀.₄O₁.₇ on GaN", "family": "amorphous insulators on GaN and silicon carbide", "design": {"channel": "GaN", "host": "B", "guest": "Si", "share": 0.4, "nitrogen": 0}, "what": "one periodic stack of amorphous B₀.₆Si₀.₄O₁.₇ and GaN(0001), with two interfaces", "formula": "Ga120B30H18N120O94Si20", "method": "Quenched from the melt with the learned potential PET-MAD, and partly relaxed in r²SCAN with the channel's inner planes held. The barriers use this stack's line-up, HSE06 edges for the channel, and dielectric-dependent PBE0 edges for the vibrating glass. The channel is two mirrored halves, whose backs are capped with hydrogen and face each other across a gap.", "check_against_measurements": {"summary": "Barriers for holes were compared with 18 photoemission values from three groups, mostly of simple oxides on GaN. A change of insulator within one group's values was 0.63 eV off, against 1.03 eV for predicting no change, but among the metal oxides alone it was hardly better than predicting no change. Barriers for electrons failed the same check (1.6 eV off, no better than no change), and oxynitrides, the interface's own dipole and the other properties are unchecked.", "properties": {"barrier for holes": {"bar": "missed, with an error in a change of 0.63 eV, where 0.5 was allowed and predicting no change gives 1.03", "least_change_taken_as_resolved": "0.65 eV"}}, "failed": {"barrier for electrons": "an error in a change of 1.63 eV, against a bar of 0.50 and 1.60 for predicting no change"}}, "known_limit": "Against 12 measured cases on GaN and SiC, ten of this method's conduction edges were within about 0.8 eV, as often high as low. MgO's was about 3 eV too low, and that of an oxide of Al and Ti 1.5 eV too high. So a change in the barrier for electrons between insulators was no better than predicting none.", "caveats": ["By our own rule, a cell is partly crystallised if its cations' strongest Bragg peak is over half a perfect crystal's. Glassy ones have 0.15 to 0.4 of it, and some lie between.", "The hybrid's gaps of these glasses can miss those of real films by about 2 eV either way. Silica's is 9.9 eV against a measured 8.9 (Afanas'ev and Stesmans, 2000), and MgO's barriers on GaN are 2.3 eV for holes and 0.1 for electrons, against a measured 1.2 and 2.8 (Supardan and colleagues, 2019)."], "quench_ps": 13.8, "partly_crystallised": false, "strongest_bragg_peak_of_the_cations": 0.188, "barriers_ev": {"electrons": 5.778, "holes": 1.556}, "r2scan_gap_at_one_k_point_ev": 0.716, "largest_force_left_ev_angstrom": 0.069, "structure_from_learned_potential": {"lattice_angstrom": [[9.567, 5.524, 0.0], [-9.567, 5.524, 0.0], [0.0, 0.0, 48.542]], "sites_fractional": [["Ga", 0.9972, 0.4998, 0.579], ["Ga", 0.1727, 0.8319, 0.5774], ["Ga", 0.0075, 0.0009, 0.5768], ["Ga", 0.1704, 0.3354, 0.5802], ["Ga", 0.327, 0.6583, 0.5811], ["Ga", 0.3427, 0.1679, 0.5786], ["Ga", 0.5014, 0.4967, 0.5774], ["Ga", 0.6635, 0.8329, 0.5753], ["Ga", 0.501, 0.0004, 0.5766], ["Ga", 0.6677, 0.3325, 0.5758], ["Ga", 0.829, 0.6687, 0.577], ["Ga", 0.8352, 0.1685, 0.578], ["N", 0.1651, 0.6627, 0.5651], ["N", 0.335, 0.9994, 0.5639], ["N", 0.1715, 0.1672, 0.5666], ["N", 0.3359, 0.4986, 0.5653], ["N", 0.4935, 0.8265, 0.565], ["N", 0.501, 0.3329, 0.5632], ["N", 0.6654, 0.6682, 0.564], ["N", 0.8387, 0.9988, 0.5653], ["N", 0.6702, 0.1662, 0.5633], ["N", 0.8316, 0.5048, 0.5645], ["N", 0.0007, 0.8317, 0.5662], ["N", 0.0023, 0.3337, 0.5657], ["Ga", 0.1668, 0.6655, 0.525], ["Ga", 0.3339, 0.0005, 0.5243], ["Ga", 0.1685, 0.1682, 0.5251], ["Ga", 0.3337, 0.5003, 0.5252], ["Ga", 0.4975, 0.8314, 0.5247], ["Ga", 0.4998, 0.3331, 0.524], ["Ga", 0.6659, 0.6661, 0.5239], ["Ga", 0.8342, 0.0005, 0.5244], ["Ga", 0.6672, 0.1665, 0.5239], ["Ga", 0.8333, 0.5004, 0.5244], ["Ga", 0.0002, 0.8328, 0.5245], ["Ga", 0.0007, 0.3337, 0.5252], ["N", 0.0, 0.5, 0.5113], ["N", 0.1667, 0.8333, 0.5113], ["N", 0.0, 0.0, 0.5113], ["N", 0.1667, 0.3333, 0.5113], ["N", 0.3333, 0.6667, 0.5113], ["N", 0.3333, 0.1667, 0.5113], ["N", 0.5, 0.5, 0.5113], ["N", 0.6667, 0.8333, 0.5113], ["N", 0.5, 0.0, 0.5113], ["N", 0.6667, 0.3333, 0.5113], ["N", 0.8333, 0.6667, 0.5113], ["N", 0.8333, 0.1667, 0.5113], ["Ga", 0.0, 0.5, 0.471], ["Ga", 0.1667, 0.8333, 0.471], ["Ga", 0.0, 0.0, 0.471], ["Ga", 0.1667, 0.3333, 0.471], ["Ga", 0.3333, 0.6667, 0.471], ["Ga", 0.3333, 0.1667, 0.471], ["Ga", 0.5, 0.5, 0.471], ["Ga", 0.6667, 0.8333, 0.471], ["Ga", 0.5, 0.0, 0.471], ["Ga", 0.6667, 0.3333, 0.471], ["Ga", 0.8333, 0.6667, 0.471], ["Ga", 0.8333, 0.1667, 0.471], ["N", 0.1667, 0.6667, 0.4578], ["N", 0.3333, 1.0, 0.4578], ["N", 0.1667, 0.1667, 0.4578], ["N", 0.3333, 0.5, 0.4578], ["N", 0.5, 0.8333, 0.4578], ["N", 0.5, 0.3333, 0.4578], ["N", 0.6667, 0.6667, 0.4578], ["N", 0.8333, 1.0, 0.4578], ["N", 0.6667, 0.1667, 0.4578], ["N", 0.8333, 0.5, 0.4578], ["N", 0.0, 0.8333, 0.4578], ["N", 1.0, 0.3333, 0.4578], ["Ga", 0.1667, 0.6667, 0.4175], ["Ga", 0.3333, 1.0, 0.4175], ["Ga", 0.1667, 0.1667, 0.4175], ["Ga", 0.3333, 0.5, 0.4175], ["Ga", 0.5, 0.8333, 0.4175], ["Ga", 0.5, 0.3333, 0.4175], ["Ga", 0.6667, 0.6667, 0.4175], ["Ga", 0.8333, 1.0, 0.4175], ["Ga", 0.6667, 0.1667, 0.4175], ["Ga", 0.8333, 0.5, 0.4175], ["Ga", 0.0, 0.8333, 0.4175], ["Ga", 1.0, 0.3333, 0.4175], ["N", 0.0, 0.5, 0.4043], ["N", 0.1667, 0.8333, 0.4043], ["N", 0.0, 0.0, 0.4043], ["N", 0.1667, 0.3333, 0.4043], ["N", 0.3333, 0.6667, 0.4043], ["N", 0.3333, 0.1667, 0.4043], ["N", 0.5, 0.5, 0.4043], ["N", 0.6667, 0.8333, 0.4043], ["N", 0.5, 0.0, 0.4043], ["N", 0.6667, 0.3333, 0.4043], ["N", 0.8333, 0.6667, 0.4043], ["N", 0.8333, 0.1667, 0.4043], ["Ga", 0.0, 0.5, 0.364], ["Ga", 0.1667, 0.8333, 0.364], ["Ga", 0.0, 0.0, 0.364], ["Ga", 0.1667, 0.3333, 0.364], ["Ga", 0.3333, 0.6667, 0.364], ["Ga", 0.3333, 0.1667, 0.364], ["Ga", 0.5, 0.5, 0.364], ["Ga", 0.6667, 0.8333, 0.364], ["Ga", 0.5, 0.0, 0.364], ["Ga", 0.6667, 0.3333, 0.364], ["Ga", 0.8333, 0.6667, 0.364], ["Ga", 0.8333, 0.1667, 0.364], ["N", 0.1667, 0.6667, 0.3508], ["N", 0.3333, 1.0, 0.3508], ["N", 0.1667, 0.1667, 0.3508], ["N", 0.3333, 0.5, 0.3508], ["N", 0.5, 0.8333, 0.3508], ["N", 0.5, 0.3333, 0.3508], ["N", 0.6667, 0.6667, 0.3508], ["N", 0.8333, 1.0, 0.3508], ["N", 0.6667, 0.1667, 0.3508], ["N", 0.8333, 0.5, 0.3508], ["N", 0.0, 0.8333, 0.3508], ["N", 1.0, 0.3333, 0.3508], ["H", 0.3333, 1.0, 0.3298], ["H", 0.1667, 0.1667, 0.3298], ["H", 0.3333, 0.5, 0.3298], ["H", 0.5, 0.8333, 0.3298], ["H", 0.6667, 0.6667, 0.3298], ["H", 0.6667, 0.1667, 0.3298], ["H", 0.8333, 0.5, 0.3298], ["H", 0.0, 0.8333, 0.3298], ["H", 1.0, 0.3333, 0.3298], ["Ga", 0.9998, 0.4987, 0.0014], ["Ga", 0.1659, 0.8318, 0.006], ["Ga", 0.0088, 0.0027, 0.0012], ["Ga", 0.1662, 0.3371, 1.0], ["Ga", 0.3421, 0.6634, 0.9985], ["Ga", 0.3367, 0.1708, 0.0011], ["Ga", 0.4996, 0.4991, 0.0008], ["Ga", 0.6691, 0.8318, 0.9984], ["Ga", 0.4981, 0.9972, 0.9972], ["Ga", 0.6722, 0.3376, 0.9993], ["Ga", 0.8382, 0.6629, 0.0017], ["Ga", 0.833, 0.1659, 0.0064], ["N", 0.1718, 0.6657, 0.0116], ["N", 0.3338, 0.9999, 0.0131], ["N", 0.1686, 0.172, 0.0136], ["N", 0.3313, 0.4969, 0.0145], ["N", 0.5041, 0.8356, 0.0121], ["N", 0.5052, 0.3339, 0.0131], ["N", 0.6722, 0.668, 0.0128], ["N", 0.8385, 0.0002, 0.0124], ["N", 0.6639, 0.1643, 0.0119], ["N", 0.8357, 0.4963, 0.0157], ["N", 0.0014, 0.8348, 0.0147], ["N", 0.9984, 0.3328, 0.0146], ["Ga", 0.168, 0.6653, 0.0537], ["Ga", 0.335, 0.0014, 0.0539], ["Ga", 0.1672, 0.1682, 0.0537], ["Ga", 0.3332, 0.4996, 0.0538], ["Ga", 0.5006, 0.8338, 0.0526], ["Ga", 0.5013, 0.3343, 0.0534], ["Ga", 0.6671, 0.6668, 0.0532], ["Ga", 0.8335, 0.9982, 0.054], ["Ga", 0.6644, 0.1666, 0.0535], ["Ga", 0.8331, 0.499, 0.0546], ["Ga", 0.999, 0.8332, 0.0548], ["Ga", 0.0013, 0.3343, 0.0547], ["N", 0.0, 0.5, 0.0667], ["N", 0.1667, 0.8333, 0.0667], ["N", 0.0, 0.0, 0.0667], ["N", 0.1667, 0.3333, 0.0667], ["N", 0.3333, 0.6667, 0.0667], ["N", 0.3333, 0.1667, 0.0667], ["N", 0.5, 0.5, 0.0667], ["N", 0.6667, 0.8333, 0.0667], ["N", 0.5, 0.0, 0.0667], ["N", 0.6667, 0.3333, 0.0667], ["N", 0.8333, 0.6667, 0.0667], ["N", 0.8333, 0.1667, 0.0667], ["Ga", 0.0, 0.5, 0.107], ["Ga", 0.1667, 0.8333, 0.107], ["Ga", 0.0, 0.0, 0.107], ["Ga", 0.1667, 0.3333, 0.107], ["Ga", 0.3333, 0.6667, 0.107], ["Ga", 0.3333, 0.1667, 0.107], ["Ga", 0.5, 0.5, 0.107], ["Ga", 0.6667, 0.8333, 0.107], ["Ga", 0.5, 0.0, 0.107], ["Ga", 0.6667, 0.3333, 0.107], ["Ga", 0.8333, 0.6667, 0.107], ["Ga", 0.8333, 0.1667, 0.107], ["N", 0.1667, 0.6667, 0.1202], ["N", 0.3333, 1.0, 0.1202], ["N", 0.1667, 0.1667, 0.1202], ["N", 0.3333, 0.5, 0.1202], ["N", 0.5, 0.8333, 0.1202], ["N", 0.5, 0.3333, 0.1202], ["N", 0.6667, 0.6667, 0.1202], ["N", 0.8333, 1.0, 0.1202], ["N", 0.6667, 0.1667, 0.1202], ["N", 0.8333, 0.5, 0.1202], ["N", 0.0, 0.8333, 0.1202], ["N", 1.0, 0.3333, 0.1202], ["Ga", 0.1667, 0.6667, 0.1605], ["Ga", 0.3333, 1.0, 0.1605], ["Ga", 0.1667, 0.1667, 0.1605], ["Ga", 0.3333, 0.5, 0.1605], ["Ga", 0.5, 0.8333, 0.1605], ["Ga", 0.5, 0.3333, 0.1605], ["Ga", 0.6667, 0.6667, 0.1605], ["Ga", 0.8333, 1.0, 0.1605], ["Ga", 0.6667, 0.1667, 0.1605], ["Ga", 0.8333, 0.5, 0.1605], ["Ga", 0.0, 0.8333, 0.1605], ["Ga", 1.0, 0.3333, 0.1605], ["N", 0.0, 0.5, 0.1737], ["N", 0.1667, 0.8333, 0.1737], ["N", 0.0, 0.0, 0.1737], ["N", 0.1667, 0.3333, 0.1737], ["N", 0.3333, 0.6667, 0.1737], ["N", 0.3333, 0.1667, 0.1737], ["N", 0.5, 0.5, 0.1737], ["N", 0.6667, 0.8333, 0.1737], ["N", 0.5, 0.0, 0.1737], ["N", 0.6667, 0.3333, 0.1737], ["N", 0.8333, 0.6667, 0.1737], ["N", 0.8333, 0.1667, 0.1737], ["Ga", 0.0, 0.5, 0.214], ["Ga", 0.1667, 0.8333, 0.214], ["Ga", 0.0, 0.0, 0.214], ["Ga", 0.1667, 0.3333, 0.214], ["Ga", 0.3333, 0.6667, 0.214], ["Ga", 0.3333, 0.1667, 0.214], ["Ga", 0.5, 0.5, 0.214], ["Ga", 0.6667, 0.8333, 0.214], ["Ga", 0.5, 0.0, 0.214], ["Ga", 0.6667, 0.3333, 0.214], ["Ga", 0.8333, 0.6667, 0.214], ["Ga", 0.8333, 0.1667, 0.214], ["N", 0.1667, 0.6667, 0.2272], ["N", 0.3333, 1.0, 0.2272], ["N", 0.1667, 0.1667, 0.2272], ["N", 0.3333, 0.5, 0.2272], ["N", 0.5, 0.8333, 0.2272], ["N", 0.5, 0.3333, 0.2272], ["N", 0.6667, 0.6667, 0.2272], ["N", 0.8333, 1.0, 0.2272], ["N", 0.6667, 0.1667, 0.2272], ["N", 0.8333, 0.5, 0.2272], ["N", 0.0, 0.8333, 0.2272], ["N", 1.0, 0.3333, 0.2272], ["H", 0.3333, 1.0, 0.2482], ["H", 0.1667, 0.1667, 0.2482], ["H", 0.3333, 0.5, 0.2482], ["H", 0.5, 0.8333, 0.2482], ["H", 0.6667, 0.6667, 0.2482], ["H", 0.6667, 0.1667, 0.2482], ["H", 0.8333, 0.5, 0.2482], ["H", 0.0, 0.8333, 0.2482], ["H", 1.0, 0.3333, 0.2482], ["B", 0.2186, 0.028, 0.8588], ["O", 0.0632, 0.9862, 0.6244], ["O", 0.3079, 0.667, 0.8564], ["O", 0.2827, 0.4831, 0.8857], ["O", 0.53, 0.9965, 0.6133], ["Si", 0.8619, 0.5081, 0.9515], ["O", 0.8741, 0.722, 0.7366], ["O", 0.9273, 0.6326, 0.6964], ["O", 0.784, 0.8739, 0.7395], ["O", 0.6607, 0.99, 0.659], ["O", 0.6896, 0.0383, 0.8267], ["B", 0.514, 0.0866, 0.7135], ["B", 0.4456, 0.1938, 0.8414], ["O", 0.5489, 0.1471, 0.7383], ["O", 0.2404, 0.9047, 0.7927], ["O", 0.712, 0.4921, 0.646], ["O", 0.2968, 0.4931, 0.6643], ["O", 0.8653, 0.5458, 0.9199], ["B", 0.3591, 0.6528, 0.7905], ["O", 0.2976, 0.729, 0.7962], ["B", 0.5528, 0.9841, 0.8347], ["O", 0.4638, 0.0045, 0.9609], ["O", 0.6763, 0.5948, 0.8149], ["O", 0.045, 0.2633, 0.8752], ["O", 0.0762, 0.1257, 0.6635], ["O", 0.934, 0.4807, 0.6137], ["O", 0.428, 0.942, 0.6656], ["B", 0.9504, 0.9175, 0.8422], ["O", 0.3808, 0.165, 0.6151], ["O", 0.2598, 0.0133, 0.6601], ["B", 0.9218, 0.641, 0.7248], ["Si", 0.2063, 0.4746, 0.6363], ["O", 0.6434, 0.3493, 0.7733], ["O", 0.9101, 0.6575, 0.828], ["Si", 0.7597, 0.0648, 0.7961], ["O", 0.6736, 0.0525, 0.9384], ["O", 0.9695, 0.5777, 0.7417], ["O", 0.7214, 0.3759, 0.963], ["O", 0.2867, 0.2719, 0.6878], ["O", 0.1866, 0.1289, 0.8705], ["O", 0.4781, 0.6166, 0.9238], ["B", 0.0287, 0.7554, 0.6855], ["O", 0.1555, 0.2611, 0.8249], ["O", 0.5522, 0.2437, 0.6535], ["O", 0.4894, 0.5137, 0.9645], ["Si", 0.7362, 0.7908, 0.6371], ["B", 0.1643, 0.1496, 0.6857], ["O", 0.9416, 0.8191, 0.9205], ["B", 0.5603, 0.9882, 0.6754], ["O", 0.1361, 0.722, 0.8453], ["O", 0.3231, 0.1794, 0.964], ["O", 0.5039, 0.5318, 0.696], ["B", 0.0641, 0.4017, 0.948], ["O", 0.0305, 0.7814, 0.658], ["B", 0.3653, 0.6018, 0.8705], ["O", 0.1722, 0.2984, 0.7695], ["O", 0.8116, 0.3493, 0.653], ["B", 0.8055, 0.6849, 0.825], ["O", 0.5043, 0.1971, 0.8669], ["O", 0.1688, 0.0897, 0.9241], ["B", 0.148, 0.9626, 0.719], ["O", 0.6397, 0.6867, 0.7674], ["B", 0.9349, 0.4236, 0.6386], ["O", 0.4621, 0.6535, 0.8066], ["Si", 0.2269, 0.0256, 0.777], ["Si", 0.4417, 0.0406, 0.8802], ["O", 0.9909, 0.4674, 0.9614], ["B", 0.3634, 0.012, 0.675], ["O", 0.4827, 0.0408, 0.9125], ["O", 0.7738, 0.6893, 0.6178], ["O", 0.4527, 0.9533, 0.8149], ["O", 0.0699, 0.9981, 0.9645], ["O", 0.9511, 0.0376, 0.8472], ["B", 0.2056, 0.1027, 0.951], ["O", 0.1799, 0.3415, 0.6174], ["Si", 0.866, 0.6728, 0.9021], ["B", 1.0, 0.0185, 0.6467], ["O", 0.7112, 0.1566, 0.7789], ["O", 0.7318, 0.728, 0.7004], ["O", 0.1921, 0.8408, 0.6143], ["Si", 0.1466, 0.905, 0.6382], ["Si", 0.6837, 0.2475, 0.7567], ["O", 0.3723, 0.1703, 0.777], ["B", 0.9491, 0.4456, 0.7416], ["O", 0.8146, 0.1303, 0.615], ["O", 0.9016, 0.0361, 0.9314], ["Si", 0.2039, 0.4339, 0.751], ["O", 0.5934, 0.0365, 0.7017], ["B", 0.5378, 0.0322, 0.9369], ["O", 0.5416, 0.4886, 0.6138], ["B", 0.1697, 0.6357, 0.8578], ["Si", 0.561, 0.5945, 0.7945], ["Si", 0.5008, 0.3081, 0.79], ["O", 0.2726, 0.9675, 0.8779], ["O", 0.1171, 0.0555, 0.7068], ["O", 0.5269, 0.2881, 0.822], ["O", 0.7001, 0.8484, 0.9617], ["Si", 0.5925, 0.6869, 0.8999], ["O", 0.4656, 0.4325, 0.7863], ["Si", 0.6673, 0.0083, 0.626], ["B", 0.5081, 0.2248, 0.6264], ["O", 0.8633, 0.9243, 0.6515], ["B", 0.0141, 0.7318, 0.8486], ["O", 0.5185, 0.9723, 0.8622], ["O", 0.3683, 0.6476, 0.9624], ["O", 0.1263, 0.846, 0.7043], ["O", 0.1062, 0.053, 0.7901], ["B", 0.7093, 0.8281, 0.7633], ["O", 0.2638, 0.4418, 0.7203], ["O", 0.3108, 0.0943, 0.8357], ["O", 0.1208, 0.3428, 0.9637], ["O", 0.2867, 0.6153, 0.6175], ["O", 0.8251, 0.8122, 0.8336], ["O", 0.6659, 0.855, 0.6155], ["O", 0.8176, 0.3354, 0.7373], ["B", 0.6641, 0.5425, 0.6267], ["O", 0.6194, 0.6867, 0.6583], ["O", 0.3978, 0.0739, 0.7005], ["O", 0.6756, 0.8534, 0.9068], ["Si", 0.3349, 0.4352, 0.6914], ["O", 0.6999, 0.9129, 0.7821], ["O", 0.0539, 0.4229, 0.7481], ["O", 0.7054, 0.6346, 0.8982], ["O", 0.0567, 0.4417, 0.6497], ["B", 0.6929, 0.354, 0.6457], ["B", 0.7941, 0.7711, 0.7254], ["O", 0.0637, 0.4037, 0.9205], ["O", 0.0748, 0.5196, 0.8727], ["O", 0.9144, 0.6512, 0.969], ["B", 0.3295, 0.8626, 0.8022], ["Si", 0.0053, 0.9745, 0.9307], ["O", 0.065, 0.8982, 0.847], ["Si", 0.1149, 0.416, 0.8885], ["O", 0.507, 0.6579, 0.8715], ["O", 0.638, 0.2974, 0.6126], ["B", 0.6165, 0.6455, 0.6854], ["Si", 0.7306, 0.9443, 0.9344], ["O", 0.184, 0.9713, 0.7457], ["O", 0.3165, 0.5712, 0.7673], ["Si", 0.094, 0.1809, 0.8544], ["B", 0.4452, 0.5924, 0.9509], ["O", 0.9534, 0.6932, 0.8757], ["Si", 0.0913, 0.1914, 0.7946], ["O", 0.928, 0.147, 0.7959]]}, "structure_after_r2scan": {"lattice_angstrom": [[9.567, 5.524, 0.0], [-9.567, 5.524, 0.0], [0.0, 0.0, 48.542]], "sites_fractional": [["Ga", 0.996, 0.4995, 0.5789], ["Ga", 0.1713, 0.8312, 0.5775], ["Ga", 0.007, 0.0001, 0.578], ["Ga", 0.1694, 0.3351, 0.5801], ["Ga", 0.3262, 0.6578, 0.5808], ["Ga", 0.3421, 0.1678, 0.5787], ["Ga", 0.5005, 0.4965, 0.5773], ["Ga", 0.6633, 0.8332, 0.5758], ["Ga", 0.5009, 0.0003, 0.5767], ["Ga", 0.6666, 0.3318, 0.5756], ["Ga", 0.8286, 0.6681, 0.5773], ["Ga", 0.8345, 0.1681, 0.5781], ["N", 0.1645, 0.6625, 0.5649], ["N", 0.3344, 0.9988, 0.564], ["N", 0.1706, 0.1664, 0.5667], ["N", 0.3352, 0.4982, 0.5651], ["N", 0.4936, 0.8264, 0.5651], ["N", 0.5001, 0.3328, 0.563], ["N", 0.6653, 0.6686, 0.5641], ["N", 0.8383, 0.9984, 0.5655], ["N", 0.6698, 0.1658, 0.5632], ["N", 0.8303, 0.5042, 0.5643], ["N", 0.9998, 0.8315, 0.5661], ["N", 0.0012, 0.3335, 0.5656], ["Ga", 0.1667, 0.6656, 0.5251], ["Ga", 0.3339, 0.0004, 0.5245], ["Ga", 0.1681, 0.1678, 0.5254], ["Ga", 0.3335, 0.5002, 0.5252], ["Ga", 0.4975, 0.8314, 0.5249], ["Ga", 0.4996, 0.3331, 0.524], ["Ga", 0.666, 0.6663, 0.5241], ["Ga", 0.8345, 0.0005, 0.5247], ["Ga", 0.6672, 0.1665, 0.524], ["Ga", 0.8332, 0.5006, 0.5244], ["Ga", 1.0, 0.833, 0.5248], ["Ga", 0.0004, 0.3337, 0.5253], ["N", 0.0, 0.5, 0.5113], ["N", 0.1667, 0.8333, 0.5113], ["N", 0.0, 0.0, 0.5113], ["N", 0.1667, 0.3333, 0.5113], ["N", 0.3333, 0.6667, 0.5113], ["N", 0.3333, 0.1667, 0.5113], ["N", 0.5, 0.5, 0.5113], ["N", 0.6667, 0.8333, 0.5113], ["N", 0.5, 0.0, 0.5113], ["N", 0.6667, 0.3333, 0.5113], ["N", 0.8333, 0.6667, 0.5113], ["N", 0.8333, 0.1667, 0.5113], ["Ga", 0.0, 0.5, 0.471], ["Ga", 0.1667, 0.8333, 0.471], ["Ga", 0.0, 0.0, 0.471], ["Ga", 0.1667, 0.3333, 0.471], ["Ga", 0.3333, 0.6667, 0.471], ["Ga", 0.3333, 0.1667, 0.471], ["Ga", 0.5, 0.5, 0.471], ["Ga", 0.6667, 0.8333, 0.471], ["Ga", 0.5, 0.0, 0.471], ["Ga", 0.6667, 0.3333, 0.471], ["Ga", 0.8333, 0.6667, 0.471], ["Ga", 0.8333, 0.1667, 0.471], ["N", 0.1667, 0.6667, 0.4578], ["N", 0.3333, 1.0, 0.4578], ["N", 0.1667, 0.1667, 0.4578], ["N", 0.3333, 0.5, 0.4578], ["N", 0.5, 0.8333, 0.4578], ["N", 0.5, 0.3333, 0.4578], ["N", 0.6667, 0.6667, 0.4578], ["N", 0.8333, 1.0, 0.4578], ["N", 0.6667, 0.1667, 0.4578], ["N", 0.8333, 0.5, 0.4578], ["N", 0.0, 0.8333, 0.4578], ["N", 1.0, 0.3333, 0.4578], ["Ga", 0.1667, 0.6667, 0.4175], ["Ga", 0.3333, 1.0, 0.4175], ["Ga", 0.1667, 0.1667, 0.4175], ["Ga", 0.3333, 0.5, 0.4175], ["Ga", 0.5, 0.8333, 0.4175], ["Ga", 0.5, 0.3333, 0.4175], ["Ga", 0.6667, 0.6667, 0.4175], ["Ga", 0.8333, 1.0, 0.4175], ["Ga", 0.6667, 0.1667, 0.4175], ["Ga", 0.8333, 0.5, 0.4175], ["Ga", 0.0, 0.8333, 0.4175], ["Ga", 1.0, 0.3333, 0.4175], ["N", 0.0, 0.5, 0.4043], ["N", 0.1667, 0.8333, 0.4043], ["N", 0.0, 0.0, 0.4043], ["N", 0.1667, 0.3333, 0.4043], ["N", 0.3333, 0.6667, 0.4043], ["N", 0.3333, 0.1667, 0.4043], ["N", 0.5, 0.5, 0.4043], ["N", 0.6667, 0.8333, 0.4043], ["N", 0.5, 0.0, 0.4043], ["N", 0.6667, 0.3333, 0.4043], ["N", 0.8333, 0.6667, 0.4043], ["N", 0.8333, 0.1667, 0.4043], ["Ga", 0.0, 0.5, 0.364], ["Ga", 0.1667, 0.8333, 0.364], ["Ga", 0.0, 0.0, 0.364], ["Ga", 0.1667, 0.3333, 0.364], ["Ga", 0.3333, 0.6667, 0.364], ["Ga", 0.3333, 0.1667, 0.364], ["Ga", 0.5, 0.5, 0.364], ["Ga", 0.6667, 0.8333, 0.364], ["Ga", 0.5, 0.0, 0.364], ["Ga", 0.6667, 0.3333, 0.364], ["Ga", 0.8333, 0.6667, 0.364], ["Ga", 0.8333, 0.1667, 0.364], ["N", 0.1667, 0.6667, 0.3508], ["N", 0.3333, 1.0, 0.3508], ["N", 0.1667, 0.1667, 0.3508], ["N", 0.3333, 0.5, 0.3508], ["N", 0.5, 0.8333, 0.3508], ["N", 0.5, 0.3333, 0.3508], ["N", 0.6667, 0.6667, 0.3508], ["N", 0.8333, 1.0, 0.3508], ["N", 0.6667, 0.1667, 0.3508], ["N", 0.8333, 0.5, 0.3508], ["N", 0.0, 0.8333, 0.3508], ["N", 1.0, 0.3333, 0.3508], ["H", 0.3333, 1.0, 0.3298], ["H", 0.1667, 0.1667, 0.3298], ["H", 0.3333, 0.5, 0.3298], ["H", 0.5, 0.8333, 0.3298], ["H", 0.6667, 0.6667, 0.3298], ["H", 0.6667, 0.1667, 0.3298], ["H", 0.8333, 0.5, 0.3298], ["H", 0.0, 0.8333, 0.3298], ["H", 1.0, 0.3333, 0.3298], ["Ga", 0.9974, 0.5002, 0.0006], ["Ga", 0.1649, 0.8336, 0.0049], ["Ga", 0.0061, 0.0038, 0.001], ["Ga", 0.1639, 0.3391, 0.999], ["Ga", 0.3396, 0.6649, 0.9983], ["Ga", 0.3332, 0.1707, 0.0], ["Ga", 0.4978, 0.5014, 0.9995], ["Ga", 0.6666, 0.8334, 0.9978], ["Ga", 0.4956, 0.9977, 0.9974], ["Ga", 0.6704, 0.3394, 0.9989], ["Ga", 0.837, 0.6653, 0.0015], ["Ga", 0.8321, 0.1675, 0.0057], ["N", 0.1693, 0.6668, 0.0116], ["N", 0.3318, 0.0018, 0.0133], ["N", 0.1664, 0.1736, 0.0133], ["N", 0.3298, 0.4978, 0.0141], ["N", 0.502, 0.836, 0.0123], ["N", 0.5023, 0.3351, 0.0123], ["N", 0.6706, 0.6697, 0.0125], ["N", 0.8363, 0.0012, 0.0124], ["N", 0.663, 0.166, 0.0118], ["N", 0.8346, 0.4982, 0.0155], ["N", 0.0008, 0.8368, 0.0146], ["N", 0.9969, 0.335, 0.0144], ["Ga", 0.1678, 0.6656, 0.0534], ["Ga", 0.3344, 0.0016, 0.0537], ["Ga", 0.1671, 0.1687, 0.0532], ["Ga", 0.3329, 0.4994, 0.0534], ["Ga", 0.5003, 0.8337, 0.0525], ["Ga", 0.5007, 0.3344, 0.0528], ["Ga", 0.6668, 0.6669, 0.0528], ["Ga", 0.8333, 0.9983, 0.0537], ["Ga", 0.6643, 0.1668, 0.0533], ["Ga", 0.8332, 0.4993, 0.0543], ["Ga", 0.9991, 0.8334, 0.0545], ["Ga", 0.0013, 0.3346, 0.0543], ["N", 0.0, 0.5, 0.0667], ["N", 0.1667, 0.8333, 0.0667], ["N", 0.0, 0.0, 0.0667], ["N", 0.1667, 0.3333, 0.0667], ["N", 0.3333, 0.6667, 0.0667], ["N", 0.3333, 0.1667, 0.0667], ["N", 0.5, 0.5, 0.0667], ["N", 0.6667, 0.8333, 0.0667], ["N", 0.5, 0.0, 0.0667], ["N", 0.6667, 0.3333, 0.0667], ["N", 0.8333, 0.6667, 0.0667], ["N", 0.8333, 0.1667, 0.0667], ["Ga", 0.0, 0.5, 0.107], ["Ga", 0.1667, 0.8333, 0.107], ["Ga", 0.0, 0.0, 0.107], ["Ga", 0.1667, 0.3333, 0.107], ["Ga", 0.3333, 0.6667, 0.107], ["Ga", 0.3333, 0.1667, 0.107], ["Ga", 0.5, 0.5, 0.107], ["Ga", 0.6667, 0.8333, 0.107], ["Ga", 0.5, 0.0, 0.107], ["Ga", 0.6667, 0.3333, 0.107], ["Ga", 0.8333, 0.6667, 0.107], ["Ga", 0.8333, 0.1667, 0.107], ["N", 0.1667, 0.6667, 0.1202], ["N", 0.3333, 1.0, 0.1202], ["N", 0.1667, 0.1667, 0.1202], ["N", 0.3333, 0.5, 0.1202], ["N", 0.5, 0.8333, 0.1202], ["N", 0.5, 0.3333, 0.1202], ["N", 0.6667, 0.6667, 0.1202], ["N", 0.8333, 1.0, 0.1202], ["N", 0.6667, 0.1667, 0.1202], ["N", 0.8333, 0.5, 0.1202], ["N", 0.0, 0.8333, 0.1202], ["N", 1.0, 0.3333, 0.1202], ["Ga", 0.1667, 0.6667, 0.1605], ["Ga", 0.3333, 1.0, 0.1605], ["Ga", 0.1667, 0.1667, 0.1605], ["Ga", 0.3333, 0.5, 0.1605], ["Ga", 0.5, 0.8333, 0.1605], ["Ga", 0.5, 0.3333, 0.1605], ["Ga", 0.6667, 0.6667, 0.1605], ["Ga", 0.8333, 1.0, 0.1605], ["Ga", 0.6667, 0.1667, 0.1605], ["Ga", 0.8333, 0.5, 0.1605], ["Ga", 0.0, 0.8333, 0.1605], ["Ga", 1.0, 0.3333, 0.1605], ["N", 0.0, 0.5, 0.1737], ["N", 0.1667, 0.8333, 0.1737], ["N", 0.0, 0.0, 0.1737], ["N", 0.1667, 0.3333, 0.1737], ["N", 0.3333, 0.6667, 0.1737], ["N", 0.3333, 0.1667, 0.1737], ["N", 0.5, 0.5, 0.1737], ["N", 0.6667, 0.8333, 0.1737], ["N", 0.5, 0.0, 0.1737], ["N", 0.6667, 0.3333, 0.1737], ["N", 0.8333, 0.6667, 0.1737], ["N", 0.8333, 0.1667, 0.1737], ["Ga", 0.0, 0.5, 0.214], ["Ga", 0.1667, 0.8333, 0.214], ["Ga", 0.0, 0.0, 0.214], ["Ga", 0.1667, 0.3333, 0.214], ["Ga", 0.3333, 0.6667, 0.214], ["Ga", 0.3333, 0.1667, 0.214], ["Ga", 0.5, 0.5, 0.214], ["Ga", 0.6667, 0.8333, 0.214], ["Ga", 0.5, 0.0, 0.214], ["Ga", 0.6667, 0.3333, 0.214], ["Ga", 0.8333, 0.6667, 0.214], ["Ga", 0.8333, 0.1667, 0.214], ["N", 0.1667, 0.6667, 0.2272], ["N", 0.3333, 1.0, 0.2272], ["N", 0.1667, 0.1667, 0.2272], ["N", 0.3333, 0.5, 0.2272], ["N", 0.5, 0.8333, 0.2272], ["N", 0.5, 0.3333, 0.2272], ["N", 0.6667, 0.6667, 0.2272], ["N", 0.8333, 1.0, 0.2272], ["N", 0.6667, 0.1667, 0.2272], ["N", 0.8333, 0.5, 0.2272], ["N", 0.0, 0.8333, 0.2272], ["N", 1.0, 0.3333, 0.2272], ["H", 0.3333, 1.0, 0.2482], ["H", 0.1667, 0.1667, 0.2482], ["H", 0.3333, 0.5, 0.2482], ["H", 0.5, 0.8333, 0.2482], ["H", 0.6667, 0.6667, 0.2482], ["H", 0.6667, 0.1667, 0.2482], ["H", 0.8333, 0.5, 0.2482], ["H", 0.0, 0.8333, 0.2482], ["H", 1.0, 0.3333, 0.2482], ["B", 0.1879, 0.0303, 0.8596], ["O", 0.0559, 0.9811, 0.6241], ["O", 0.2914, 0.676, 0.8552], ["O", 0.2658, 0.4865, 0.8829], ["O", 0.5309, 0.9982, 0.6132], ["Si", 0.857, 0.5136, 0.9509], ["O", 0.8595, 0.7414, 0.7362], ["O", 0.9099, 0.6403, 0.6976], ["O", 0.7531, 0.8779, 0.742], ["O", 0.6594, 0.9951, 0.6596], ["O", 0.6523, 0.0265, 0.829], ["B", 0.5144, 0.1086, 0.7127], ["B", 0.4171, 0.1952, 0.8437], ["O", 0.5506, 0.1808, 0.7361], ["O", 0.2076, 0.8994, 0.7938], ["O", 0.7064, 0.4923, 0.6464], ["O", 0.2912, 0.4935, 0.6643], ["O", 0.8524, 0.551, 0.9197], ["B", 0.3326, 0.648, 0.79], ["O", 0.2687, 0.724, 0.7943], ["B", 0.5151, 0.9736, 0.8367], ["O", 0.4494, 0.0004, 0.9621], ["O", 0.6527, 0.5982, 0.8149], ["O", 0.0187, 0.2721, 0.8736], ["O", 0.0746, 0.1272, 0.6624], ["O", 0.9285, 0.4799, 0.6131], ["O", 0.4269, 0.9443, 0.6666], ["B", 0.9175, 0.9146, 0.8449], ["O", 0.3792, 0.1642, 0.615], ["O", 0.2547, 0.0088, 0.6595], ["B", 0.8884, 0.6432, 0.7256], ["Si", 0.2039, 0.4753, 0.6362], ["O", 0.6274, 0.3435, 0.7775], ["O", 0.8888, 0.6651, 0.8272], ["Si", 0.7178, 0.0455, 0.7981], ["O", 0.6531, 0.0516, 0.9368], ["O", 0.8914, 0.5519, 0.7431], ["O", 0.717, 0.3815, 0.9628], ["O", 0.2812, 0.2731, 0.6873], ["O", 0.1536, 0.1319, 0.8704], ["O", 0.4611, 0.617, 0.9227], ["B", 0.0186, 0.7582, 0.6868], ["O", 0.1175, 0.2577, 0.8236], ["O", 0.5503, 0.2438, 0.6534], ["O", 0.4899, 0.5242, 0.9635], ["Si", 0.7323, 0.7899, 0.6378], ["B", 0.1581, 0.1514, 0.6855], ["O", 0.9241, 0.8232, 0.9197], ["B", 0.5615, 0.0005, 0.676], ["O", 0.117, 0.7296, 0.8441], ["O", 0.3102, 0.1769, 0.9632], ["O", 0.4929, 0.5346, 0.6966], ["B", 0.0603, 0.4075, 0.9471], ["O", 0.023, 0.7789, 0.6588], ["B", 0.3486, 0.6093, 0.8689], ["O", 0.1174, 0.3017, 0.7681], ["O", 0.8092, 0.3519, 0.653], ["B", 0.7779, 0.6848, 0.8269], ["O", 0.4736, 0.1965, 0.8694], ["O", 0.1533, 0.0939, 0.9235], ["B", 0.1384, 0.9646, 0.7194], ["O", 0.6064, 0.6753, 0.7667], ["B", 0.9318, 0.4259, 0.6383], ["O", 0.4305, 0.644, 0.807], ["Si", 0.2048, 0.0258, 0.7778], ["Si", 0.4086, 0.0388, 0.8819], ["O", 0.9857, 0.4719, 0.9608], ["B", 0.3574, 0.0111, 0.6754], ["O", 0.4508, 0.037, 0.9143], ["O", 0.7696, 0.6892, 0.6181], ["O", 0.4138, 0.9387, 0.8174], ["O", 0.0549, 0.9995, 0.9638], ["O", 0.9176, 0.0359, 0.8479], ["B", 0.1915, 0.1034, 0.9502], ["O", 0.1765, 0.3424, 0.6171], ["Si", 0.8487, 0.6751, 0.9015], ["B", 0.9959, 0.0173, 0.6466], ["O", 0.6486, 0.1161, 0.7797], ["O", 0.7107, 0.7446, 0.7014], ["O", 0.1811, 0.8337, 0.6143], ["Si", 0.1387, 0.899, 0.6386], ["Si", 0.6649, 0.2412, 0.7605], ["O", 0.3566, 0.1639, 0.7789], ["B", 0.9261, 0.4494, 0.7442], ["O", 0.8142, 0.1308, 0.615], ["O", 0.8866, 0.0421, 0.9306], ["Si", 0.1791, 0.4421, 0.7491], ["O", 0.6002, 0.0658, 0.7008], ["B", 0.5164, 0.0295, 0.9369], ["O", 0.5382, 0.4886, 0.6137], ["B", 0.1538, 0.6465, 0.8572], ["Si", 0.5322, 0.5881, 0.7947], ["Si", 0.4804, 0.3043, 0.7922], ["O", 0.24, 0.9704, 0.8797], ["O", 0.108, 0.0558, 0.7061], ["O", 0.5015, 0.2902, 0.8248], ["O", 0.6876, 0.8543, 0.9612], ["Si", 0.5756, 0.6887, 0.8986], ["O", 0.4409, 0.4247, 0.787], ["Si", 0.6672, 0.0101, 0.6267], ["B", 0.507, 0.2249, 0.6262], ["O", 0.8597, 0.9234, 0.6519], ["B", 0.9933, 0.737, 0.848], ["O", 0.4829, 0.9681, 0.8644], ["O", 0.3574, 0.6476, 0.962], ["O", 0.1192, 0.8482, 0.7048], ["O", 0.0845, 0.0617, 0.788], ["B", 0.6762, 0.8181, 0.7652], ["O", 0.2455, 0.4355, 0.7198], ["O", 0.2836, 0.0958, 0.8371], ["O", 0.1156, 0.3472, 0.9631], ["O", 0.2855, 0.615, 0.617], ["O", 0.7901, 0.8026, 0.8395], ["O", 0.6653, 0.8566, 0.616], ["O", 0.823, 0.3165, 0.749], ["B", 0.6591, 0.5431, 0.6272], ["O", 0.6129, 0.683, 0.6581], ["O", 0.3912, 0.0799, 0.7001], ["O", 0.6606, 0.8544, 0.9062], ["Si", 0.3248, 0.4345, 0.6919], ["O", 0.6643, 0.8906, 0.7863], ["O", 0.0601, 0.4808, 0.7416], ["O", 0.6873, 0.6345, 0.8978], ["O", 0.0538, 0.4444, 0.6488], ["B", 0.6898, 0.3561, 0.6466], ["B", 0.7729, 0.7853, 0.7265], ["O", 0.0586, 0.411, 0.9198], ["O", 0.0612, 0.5331, 0.8731], ["O", 0.9122, 0.6565, 0.9687], ["B", 0.2953, 0.8536, 0.803], ["Si", 0.9893, 0.9789, 0.9298], ["O", 0.0372, 0.9015, 0.8477], ["Si", 0.0995, 0.4241, 0.887], ["O", 0.4907, 0.6656, 0.8704], ["O", 0.6352, 0.2976, 0.6121], ["B", 0.6032, 0.6507, 0.6862], ["Si", 0.7151, 0.9475, 0.9334], ["O", 0.1739, 0.9769, 0.746], ["O", 0.2995, 0.569, 0.7664], ["Si", 0.0612, 0.1817, 0.8535], ["B", 0.4367, 0.5962, 0.9499], ["O", 0.9348, 0.6932, 0.8752], ["Si", 0.0525, 0.1892, 0.7931], ["O", 0.8862, 0.1333, 0.7957]]}, "definitions": "The barrier for holes is the channel's valence edge less the insulator's, and that for electrons is the insulator's conduction edge less the channel's. By our own rule, the glass's valence edge passes over one filled level for every 20 anions, which in oxides usually puts it 0.2 to 0.7 eV under the highest, and with nitrogen can put it further. Its conduction edge passes over up to as many empty levels that are spread over fewer than ten atoms.", "run_times": ["r²SCAN and HSE06 on the channel's crystal (4 atoms): 11 s on 16 vCPUs (Intel Xeon).", "melt, quench and vibrations of the glass with PET-MAD, 6 runs (127 atoms): 986 to 2,256 s each on 4 vCPUs (AMD EPYC, Intel Xeon).", "r²SCAN relaxation of the glass in the DFT code, 6 runs (127 atoms): 187 to 671 s each on 16 vCPUs (AMD EPYC).", "levels of the glass in the DFT code, once with HSE06 and twice with dielectric-dependent PBE0, 6 runs (127 atoms): 265 to 367 s each on 16 vCPUs (AMD EPYC, Intel Xeon).", "melt and quench of the insulator on the channel with PET-MAD, 10 runs (312 atoms): 804 to 2,173 s each on 16 vCPUs (AMD EPYC, Intel Xeon).", "r²SCAN relaxation of the stack in the DFT code, 10 runs (402 atoms): 399 to 2,012 s each on 16 vCPUs (AMD EPYC, Intel Xeon)."]}